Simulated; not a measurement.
{"formula": "Sc2Mo4Ga3C3", "space_group": "C2/c", "property": "Bader charges", "method": {"name": "r²SCAN, with Bader's analysis of the density", "program": "our DFT code", "known_error": "In our tests on over 100 crystals, our DFT code's and VASP's mean charges of an element differed by 0.01 e in the median, and by about 0.3 e at most, in perchlorates, where our DFT code's match a calculation with all the electrons."}, "notes": ["A Bader charge is not an oxidation state: in a salt it's usually smaller, and in an alloy it also counts how the atoms share the space.", "Our own script averages the atoms' charges, and gives any maximum of the density on a bond between two like atoms of a non-metal or metalloid to those atoms.", "Electrons between the atoms, as in an electride, count as an atom's unless the density has a maximum there."], "structure": {"cell": {"a": 9.338, "b": 5.416, "c": 13.716, "beta": 103.9}, "sites": [["Sc", "8f", 0.0416, 0.081, 0.8904], ["Mo", "8f", 0.1113, 0.4075, 0.0796], ["Mo", "8f", 0.2266, 0.4217, 0.4206], ["Ga", "4e", 0, 0.4594, 0.25], ["Ga", "8f", 0.2289, 0.1421, 0.2515], ["C", "4c", 0.25, 0.25, 0], ["C", "8f", 0.0837, 0.2508, 0.4998]], "relaxed_in": "r²SCAN", "starting_structure": "a calculated one from the Open Quantum Materials Database"}, "values": {"mean_charges_e": {"Sc": 1.59, "Mo": 0.84, "Ga": -0.58, "C": -1.6}, "mean_basin_volumes_Å3": {"Sc": 10.8, "Mo": 14.3, "Ga": 19.0, "C": 10.8}}, "ground_state": {"method": "r²SCAN", "program": "our DFT code", "energy_above_hull_meV_per_atom": 0, "magnetic_order": "none"}, "run_times": {"this_property": ["Our DFT code, r²SCAN single point with Bader charges (24 atoms, 300 k-points): 20 s on 16 vCPUs (AMD EPYC)."]}}